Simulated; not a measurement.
{"formula": "BiNb6S8", "space_group": "P-3", "property": "magnetic moments under pressure", "method": {"name": "r²SCAN, from cells of slightly less and more volume with the shape and atoms relaxed, at 0 K", "program": "dft", "known_error": "In our tests of r²SCAN on three strongly magnetic metals, the net moment's fall with pressure was within 12% of the measured one in two of them, but three times too small in YFe₂, and in 29 crystals whose d ln m/d ln V was 1 or more, another meta-GGA found no magnetic order in half, and typically differed by a factor of two in the rest."}, "notes": ["The values leave out spin–orbit coupling."], "caution": "The crystal's structure or ground state is in some doubt; see the notes after the results.", "structure": {"cell": {"a": 9.692, "c": 3.362}, "sites": [["Bi", "1a", 0, 0, 0], ["Nb", "6g", 0.1109, 0.4864, 0.2493], ["S", "2d", "1/3", "2/3", 0.7495], ["S", "6g", 0.056, 0.7132, 0.2499]], "relaxed_in": "r²SCAN", "starting_structure": "a calculated one from the Materials Project"}, "values": {"log_moment_slope_with_log_volume": null, "hydrostatic_bulk_modulus_GPa": 88.7}, "ground_state": {"method": "r²SCAN", "program": "dft", "energy_above_hull_meV_per_atom": 84, "magnetic_order": "antiferromagnetic", "kind_of_order_is_decided_in_this_method": false}, "notes_on_the_results": {"notes": ["With 2% less and more volume (steps of 0.02 in ln V), and the shape and atoms relaxed, in the same magnetic order, the pressure changes by +1.88 and −1.67 GPa, which is a bulk modulus of 88.7 GPa. Each 1% of volume changes a by 0.43% and c by 0.15%.", "The moments are lost when squeezed, so no slope is given. From the squeezed cell to the stretched one, the integral of the spin density's size is 0.024, 0.056 and 0.073 μB per atom.", "The remaining notes are on the crystal's structure and ground state.", "The magnetic order is undecided, since the lowest states are too close to rank with confidence. Only some starts reach its moments, and DFT often gives such a metal moments that the real one lacks, so this one's may not be real.", "Spin–orbit coupling takes the ground state's density of states at the Fermi level from 0.33 to 0.20 per eV per atom.", "The moments vanish in a run with spin–orbit coupling, so the magnetic order that is given may exist only without it."]}, "run_times": {"this_property": ["r²SCAN relaxation in a fixed cell, 6 runs (30 atoms, 162 k-points, spin-polarised): from 50 s to 80 s (both of those: 3 steps) on 16 vCPUs (AMD EPYC), summing to 6.5 min."]}}